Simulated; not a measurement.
{"formula": "BaLaAuTeSe2", "space_group": "Cmcm", "property": "point defect", "of": {"defect": "Te vacancy"}, "method": {"name": "DD-RSH-CAM supercell at one k-point, with the atoms held where r²SCAN+rVV10 left them after a search in PBEsol, and corrected for its size", "program": "VASP 6.6.1, with our DFT code for the band gap and the permittivities, and pydefect 0.10.1 for the correction", "known_error": "Seven anion vacancies' levels were 0.2 eV from measured ones on average."}, "notes": ["Charges from +2 to 0 were calculated, in a supercell of 48 atoms whose images lie 9.8 Å apart. There, at one mean-value k-point, away from Γ, VASP relaxed seven defect structures with PBEsol, and then, with r²SCAN+rVV10, the best at each charge that the defect held. A relaxation stops, often at its first step in the second functional, once it is predicted to gain under 4 meV more in the first or 8 meV in the second, and that gain is counted. One that runs out of steps may have up to 50 meV left. The size correction (after Kumagai and Oba) uses a static permittivity of 12.3 to 19.6 by axis.", "Only the nearest neighbours are listed, so longer bonds may be left out.", "The remaining notes are on the crystal's structure and ground state.", "The gap in r²SCAN+rVV10 is typically 20 to 30% too narrow, by our tests."], "caution": "Some of these results are doubtful; see the notes after them.", "structure": {"cell": {"a": 4.371, "b": 14.642, "c": 11.563}, "sites": [["Ba", "4c", 0, 0.2272, 0.25], ["La", "4a", 0, 0, 0], ["Au", "4c", 0, 0.5272, 0.25], ["Te", "4c", 0, 0.9084, 0.25], ["Se", "8f", 0, 0.3656, 0.5664]], "relaxed_in": "r²SCAN+rVV10", "starting_structure": "a calculated one from the Open Quantum Materials Database"}, "values": {"host_band_gap_eV": 1.92, "stable_charges": [2, 0], "further_charges_may_be_stable": true, "transition_levels": [{"charges": "+2/0", "above_valence_band_eV": 0.49, "below_conduction_band_eV": 1.44}]}, "ground_state": {"method": "r²SCAN+rVV10", "program": "our DFT code", "energy_above_hull_meV_per_atom": 62, "magnetic_order": "none"}, "notes_on_the_results": {"notes": ["VASP then ran DD-RSH-CAM on three of the defect's structures and on the perfect cell, with the atoms held. Those are the states that were stable in r²SCAN or might become so, and the hybrid hasn't tested any other charge. The valence-band top is the perfect cell's highest level, moved by r²SCAN's step from its k-point to the true top, and the gap of 1.9 eV is DD-RSH-CAM's by our DFT code. These values leave out spin–orbit coupling, which narrows the ground state's gap by 0.08 eV. DD-RSH-CAM's share of exact exchange falls from 100% at short range to 14% at long range, which is the inverse of the crystal's electronic permittivity, and is half way between at 0.4 Å. Where a band edge is made of d levels whose shell isn't full, DD-RSH-CAM's gap can be far too wide: by 1 to 3 eV in the monoxides from MnO to NiO (Liu et al., 2020, J. Phys.: Condens. Matter 32, 015502). In our tests it is 0.7 eV too wide in TiO₂, whose shell is empty, and in LiCoO₂, whose cobalt has no moment, it is 6.5 eV where HSE06 gives 4.2.", "As the Fermi level rises through the gap, the defect's charge goes from +2 to 0. (+2/0) lies 0.49 eV above the valence-band top and 1.44 eV below the conduction-band bottom. It takes more than one electron at once (negative U), and there the charge +1 lies 0.38 eV higher. No negative state was found to be stable in the gap.", "Counting from the valence-band top, the study from r²SCAN+rVV10's energies, in HSE06's gap of 1.8 eV, has (+2/0) at 0.10 eV. That puts (+2/0) 1.66 eV below HSE06's conduction-band bottom.", "At a charge of +2, its 2 nearest Au (at first 2.79 Å away) move about 0.3 Å outwards, and its 2 nearest La (at first 3.19 Å away) move about 0.15 Å outwards. At a charge of 0, one Au atom nearby moves 1.0 Å towards the site, and then has 1 Au at 2.76 Å, 1 Te at 2.97 Å, 2 Se at 3.00 Å, 2 La at 3.17 Å and 1 Ba at 3.71 Å, while one other Au atom moves 0.9 Å towards the site.", "Much of the conduction-band bottom lies on La, whose 4f levels r²SCAN+rVV10 misplaces, so the defect's levels are less sure than usual. No run was made at a negative charge, since the search stops where PBEsol shows no level of the defect's own for more electrons, so such a state isn't ruled out."]}, "run_times": {"this_property": ["Our DFT code, r²SCAN DFPT permittivity and Born charges with their ground state (12 atoms, 80 k-points, further k-points of its own for the field's response): 63 s on 16 vCPUs (AMD EPYC).", "Our DFT code, RPA@r²SCAN dielectric matrix at one q-point with its ground state (12 atoms, 3 k-points, 1,544 empty bands, 150 eV screening cutoff): 46 s on 16 vCPUs (AMD EPYC).", "Our DFT code, DD-RSH-CAM single point (12 atoms, 48 k-points): 5.6 min on 16 vCPUs (Intel Xeon).", "Our DFT code, DD-RSH-CAM's screened stand-in single point with band energies (12 atoms, 48 k-points, bands at 1 k-point): 9.8 min on 16 vCPUs (Intel Xeon).", "Our DFT code, r²SCAN single point, 2 runs (12 atoms): 12 s (24 k-points) and 22 s (120 k-points) on 4 vCPUs (AMD EPYC).", "Our DFT code, r²SCAN single point with band energies (12 atoms, 24 k-points, bands at 57 k-points): 11 s on 16 vCPUs (AMD EPYC).", "Our DFT code, r²SCAN single point with band energies (12 atoms, 24 k-points, bands at 12 k-points): 21 s on 4 vCPUs (AMD EPYC).", "Our DFT code, HSE06 single point with band energies (12 atoms, 48 k-points, bands at 1 k-point): 3.9 min on 16 vCPUs (AMD EPYC).", "Our DFT code, r²SCAN single point with band energies (12 atoms, 81 k-points, bands at 4 k-points): 19 s on 4 vCPUs (AMD EPYC).", "Our DFT code, r²SCAN DFPT Γ-point phonons, permittivity and Born charges with their ground state (12 atoms, 80 k-points, further k-points of its own for the field's response): 1.8 min on 16 vCPUs (AMD EPYC).", "pydefect, finite-size charge corrections, 9 runs: 2 to 3 s each on 4 vCPUs, summing to 22 s.", "Its runs, timed or not, include those on the perfect crystal, and the semilocal search for the defect's structures."]}}